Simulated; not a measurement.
{"formula": "La4ZnGa3", "space_group": "I4/mmm", "property": "Bader charges", "method": {"name": "r²SCAN, with Bader's analysis of the density", "program": "our DFT code", "known_error": "In our tests on over 100 crystals, our DFT code's and VASP's mean charges of an element differed by 0.01 e in the median, and by about 0.3 e at most, in perchlorates, where our DFT code's match a calculation with all the electrons."}, "notes": ["Sites are numbered by element in the order of the structure's list, and are given only where an element's atoms differ by 0.05 e or more.", "A Bader charge is not an oxidation state: in a salt it's usually smaller, and in an alloy it also counts how the atoms share the space.", "Our own script averages the atoms' charges, and gives any maximum of the density on a bond between two like atoms of a non-metal or metalloid to those atoms.", "Electrons between the atoms, as in an electride, count as an atom's unless the density has a maximum there."], "structure": {"cell": {"a": 5.313, "c": 15.214}, "sites": [["La", "8g", 0, 0.5, 0.1251], ["Zn", "2a", 0, 0, 0], ["Ga", "2b", 0, 0, 0.5], ["Ga", "4e", 0, 0, 0.2478]], "relaxed_in": "r²SCAN", "starting_structure": "a calculated one from the Alexandria database"}, "values": {"mean_charges_e": {"La": 1.2, "Zn": -0.94, "Ga": -1.29}, "charges_of_unlike_sites_e": {"Ga1": -1.36, "Ga2": -1.25}, "mean_basin_volumes_Å3": {"La": 25.0, "Zn": 26.1, "Ga": 29.6}}, "ground_state": {"method": "r²SCAN", "program": "our DFT code", "energy_above_hull_meV_per_atom": 50, "magnetic_order": "none"}, "run_times": {"this_property": ["Our DFT code, r²SCAN single point with Bader charges (8 atoms, 392 k-points): 22 s on 4 vCPUs (AMD EPYC)."]}}